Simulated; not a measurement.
{"formula": "Ti4NbPt5", "space_group": "P4/mmm", "property": "magnetic moments under pressure", "method": {"name": "r²SCAN, from cells of slightly less and more volume with the shape and atoms relaxed, at 0 K", "program": "dft", "known_error": "In our tests of r²SCAN on three strongly magnetic metals, the net moment's fall with pressure was within 12% of the measured one in two of them, but three times too small in YFe₂, and in 29 crystals whose d ln m/d ln V was 1 or more, another meta-GGA found no magnetic order in half, and typically differed by a factor of two in the rest."}, "notes": ["The values leave out spin–orbit coupling.", "The remaining notes are on the crystal's structure and ground state.", "r²SCAN can give a metal moments that are too large, or that the real one lacks, and can choose the wrong order."], "caution": "The crystal's structure or ground state is in some doubt; see the notes after the results.", "values": {"log_moment_slope_with_log_volume": 0.85, "hydrostatic_bulk_modulus_GPa": 217}, "structure": {"cell": {"a": 2.812, "c": 19.628}, "sites": [["Ti", "2g", 0, 0, 0.2032], ["Ti", "2g", 0, 0, 0.4011], ["Nb", "1a", 0, 0, 0], ["Pt", "1d", 0.5, 0.5, 0.5], ["Pt", "2h", 0.5, 0.5, 0.1046], ["Pt", "2h", 0.5, 0.5, 0.3026]], "relaxed_in": "r²SCAN", "starting_structure": "a calculated one from the Alexandria database"}, "ground_state": {"method": "r²SCAN", "program": "dft", "energy_above_hull_meV_per_atom": 14, "magnetic_order": "antiferromagnetic", "kind_of_order_is_decided_in_this_method": false}, "notes_on_the_results": {"notes": ["With 2% less and more volume (steps of 0.02 in ln V), and the shape and atoms relaxed, in the same magnetic order, the pressure changes by +4.53 and −4.13 GPa, which is a bulk modulus of 217 GPa. Each 1% of volume changes a by 0.36% and c by 0.28%.", "The integral of the spin density's size, which is 0.32 μB per atom, changes by −1.67% when squeezed and by +1.71% when stretched, so d ln m/d ln V is 0.85.", "The remaining notes are on the crystal's structure and ground state.", "The magnetic order is undecided, since the lowest states are too close to rank with confidence."]}, "run_times": {"this_property": ["r²SCAN relaxation in a fixed cell, 5 runs (10 atoms, 676 k-points, spin-polarised): from 27 s to 1.8 min (both of those: 3 steps) on 16 vCPUs, summing to 4.0 min."]}}